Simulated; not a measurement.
{"formula": "BaPdP2O7", "space_group": "Pnma", "property": "relaxed structure and formation energy", "method": {"name": "r²SCAN", "program": "dft", "known_error": "On oxides and halides in our tests, it missed measured formation enthalpies by 0.07 eV per atom and volumes by 1% on average. Its competing phases and elements may have used any of our builds. Put on one zero, their energies agreed within 0.13 meV per atom in nine of ten, but about one magnetic run in fifty ended in another state."}, "notes": ["A learned potential took the relaxation's first steps, and DFT finished it. No distortion of lower symmetry was looked for, except any that an order of spins or orbitals brings, so the crystal may be unstable against one.", "The hull is built from a list of measured and predicted phases of these elements, in the same method. Most of those were relaxed by a learned potential and then loosely by DFT, which in a few left the potential's cell as it was.", "In our tests the cohesive energies of 22 transition metals missed by 0.4 eV per atom on average, and a compound carries its elements' errors in proportion.", "A label such as P1 counts that element's sites, in the structure's order.", "The formation energy is relative to bcc Ba, fcc Pd (ferromagnetic in r²SCAN, unlike the real metal; the moments lower that metal by about 10 meV per Pd atom), black P (measured enthalpies usually start from red P or else from white P, which lies higher) and O₂ molecules.", "Our list of phases has no other structure of this formula, so none was compared.", "The relaxed crystal is itself among the listed phases, one from the Materials Project.", "In our tests on compounds of Rh, Ir, Pd, Pt or Au with oxygen or a halogen, the gap in r²SCAN was typically 30 to 50% narrower than HSE06's, which may itself be too wide."], "structure": {"cell": {"a": 13.947, "b": 6.101, "c": 7.549}, "sites": [["Ba", "4c", 0.2389, 0.25, 0.2503], ["Pd", "4a", 0, 0, 0], ["P", "4c", 0.1196, 0.25, 0.7245], ["P", "4c", 0.416, 0.25, 0.817], ["O", "4c", 0.024, 0.25, 0.6046], ["O", "4c", 0.2047, 0.25, 0.6049], ["O", "4c", 0.3452, 0.25, 0.9639], ["O", "8d", 0.0913, 0.5398, 0.2043], ["O", "8d", 0.1161, 0.0419, 0.841]], "relaxed_in": "r²SCAN", "before_relaxation": {"source": "a calculated one from the Materials Project", "space_group": "Pnma", "cell": {"a": 14.019, "b": 6.271, "c": 7.614}, "sites": [["Ba", "4c", 0.2392, 0.25, 0.2531], ["Pd", "4a", 0, 0, 0], ["P", "4c", 0.1187, 0.25, 0.7222], ["P", "4c", 0.4152, 0.25, 0.8175], ["O", "4c", 0.0231, 0.25, 0.601], ["O", "4c", 0.2043, 0.25, 0.6027], ["O", "4c", 0.3435, 0.25, 0.9635], ["O", "8d", 0.092, 0.5428, 0.2054], ["O", "8d", 0.1157, 0.0448, 0.8376]]}}, "values": {"formation_energy_eV_per_atom": -2.37, "energy_above_hull_meV_per_atom": 0, "cohesive_energy_eV_per_atom": 5.35, "band_gap_eV": 1.11, "gap_is_direct": true, "least_direct_gap_eV": 1.11, "density_g_per_cm3": 4.32, "volume_Å3_per_atom": 14.6, "magnetic_order": "none", "dimensions_of_bonding": 3, "is_polar": false, "nearest_neighbours_Å": {"P–O": 1.48, "Pd–O": 2.01, "Ba–O": 2.62}, "neighbours": {"Ba": "6 O at 2.62 to 2.78 Å [BaO₆ octahedron, angles 78 to 109°; 2 more O at 3.34 Å]", "Pd": "4 O (2 at 2.01 and 2 at 2.03 Å) and 2 Pd at 3.05 Å [PdO₄ square]", "P1 and P2": "4 O at 1.48 to 1.62 Å", "O1": "2 P at 1.61 and 1.62 Å (124° apart)", "O2 and O3": "1 P at 1.48 to 1.49 Å and 1 Ba at 2.62 to 2.72 Å", "O4 and O5": "1 P at 1.54 to 1.55 Å, 1 Pd at 2.01 to 2.03 Å (P–O–Pd 118 to 119°) and 1 Ba at 2.74 to 2.78 Å"}, "lowest_mixture_of_other_formulas": [{"formula": "BaP2O6", "space_group": "P2_1/c", "share_of_atoms": 0.818, "formation_energy_eV_per_atom": -2.737, "structure_is_from": "the Materials Project"}, {"formula": "PdO", "space_group": "P4_2/mmc", "share_of_atoms": 0.182, "formation_energy_eV_per_atom": -0.586, "structure_is_from": "the Materials Project"}], "energy_above_that_mixture_meV_per_atom": -23}, "notes_on_the_results": {"notes": ["Through its 6 O, Ba shares corners with 4 Pd and 6 P. Through its 4 O, Pd shares corners with 4 Ba and 4 P. Through its 4 O, each P shares corners with 3 Ba, 2 Pd and 1 P (P–O–P 124°).", "No moments survive from a start with parallel spins.", "The band gap is direct, at the zone-boundary point k = (0.5, 0, 0.5). The valence bands are as high at Γ, to within 0.01 eV. Here k is in the reciprocal axes of the conventional cell."]}, "run_times": {"relaxation_and_ground_state": ["The learned potential PET-MAD, first guess at the structure, which DFT may not use (44 atoms): 17 s on 4 vCPUs (Intel Xeon).", "r²SCAN single point, 2 runs (44 atoms): 32 s (18 k-points, spin-polarised) and 2.0 min (64 k-points) on 4 vCPUs.", "r²SCAN relaxation (44 atoms, 18 k-points, 7 steps): 87 s on 4 vCPUs (Intel Xeon Platinum 8375C).", "r²SCAN single point with band energies, 2 runs (44 atoms, 18 k-points): 18 s (bands at 8 k-points) and 27 s (bands at 36 k-points) on 16 vCPUs (Intel Xeon).", "Together these used 29 vCPU-minutes."]}}